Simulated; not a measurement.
{"formula": "YMg2Pd", "space_group": "Cmcm", "property": "relaxed structure and formation energy", "method": {"name": "r²SCAN", "program": "dft", "known_error": "On alloys and other crystals with few anions or none in our tests, it missed measured formation enthalpies by 0.05 eV per atom and volumes by 1.5% on average. Its competing phases and elements may have used any of our builds. Put on one zero, their energies agreed within 0.13 meV per atom in nine of ten, but about one magnetic run in fifty ended in another state."}, "notes": ["A learned potential took the relaxation's first steps, and DFT finished it. No distortion of lower symmetry was looked for, except any that an order of spins or orbitals brings, so the crystal may be unstable against one.", "The hull is built from a list of measured and predicted phases of these elements, in the same method. Most of those were relaxed by a learned potential and then loosely by DFT, which in a few left the potential's cell as it was.", "In our tests the cohesive energies of 22 transition metals missed by 0.4 eV per atom on average, and a compound carries its elements' errors in proportion.", "The states at the Fermi level are averaged over about 0.1 eV.", "The formation energy is relative to hcp Y (ferromagnetic in r²SCAN, unlike the real metal; the moments lower that metal by about 40 meV per Y atom), hcp Mg and fcc Pd (ferromagnetic in r²SCAN, unlike the real metal; the moments lower that metal by about 10 meV per Pd atom).", "Our list of phases has no other structure of this formula, so none was compared."], "structure": {"cell": {"a": 4.186, "b": 10.139, "c": 8.288}, "sites": [["Y", "4c", 0, 0.0593, 0.25], ["Mg", "8f", 0, 0.35, 0.0537], ["Pd", "4c", 0, 0.7687, 0.25]], "relaxed_in": "r²SCAN", "before_relaxation": {"source": "a calculated one from the Open Quantum Materials Database", "space_group": "Cmcm", "cell": {"a": 4.142, "b": 10.234, "c": 8.323}, "sites": [["Y", "4c", 0, 0.0607, 0.25], ["Mg", "8f", 0, 0.3514, 0.0533], ["Pd", "4c", 0, 0.7687, 0.25]]}}, "values": {"formation_energy_eV_per_atom": -0.532, "energy_above_hull_meV_per_atom": 0, "cohesive_energy_eV_per_atom": 3.44, "band_gap_eV": 0.0, "states_at_fermi_level_per_eV_per_atom": 0.53, "unenhanced_sommerfeld_coefficient_mJ_per_K2_per_mol_of_atoms": 1.25, "density_g_per_cm3": 4.61, "volume_Å3_per_atom": 21.99, "magnetic_order": "none", "dimensions_of_bonding": 3, "is_polar": false, "nearest_neighbours_Å": {"Mg–Pd": 2.78, "Y–Pd": 2.95}, "neighbours": {"Y": "3 Pd (1 at 2.95 and 2 at 2.98 Å) and 10 Mg (2 at 3.37 and 8 at 3.40 Å)", "Mg": "3 Pd (2 at 2.78 and 1 at 2.79 Å), 4 Mg (2 at 3.05, 1 at 3.17 and 1 at 3.25 Å) and 5 Y (1 at 3.37 and 4 at 3.40 Å)", "Pd": "6 Mg (4 at 2.78 and 2 at 2.79 Å) and 3 Y (1 at 2.95 and 2 at 2.98 Å)"}, "lowest_mixture_of_other_formulas": [{"formula": "YMgPd", "space_group": "P-62m", "share_of_atoms": 0.562, "formation_energy_eV_per_atom": -0.688, "structure_is_from": "the Materials Project"}, {"formula": "YMg5Pd", "space_group": "Cmcm", "share_of_atoms": 0.438, "formation_energy_eV_per_atom": -0.316, "structure_is_by_analogy": true}], "energy_above_that_mixture_meV_per_atom": -7}, "notes_on_the_results": {"notes": ["The relaxed crystal is itself among the listed phases, one built by analogy with a form of LaMg₂Pd.", "No lower state came from starting with parallel or opposed spins."]}, "run_times": {"relaxation_and_ground_state": ["The learned potential PET-MAD, first guess at the structure, which DFT may not use (8 atoms): 15 s on 4 vCPUs (Intel Xeon).", "r²SCAN single point, 8 runs (8 atoms): from 10 s (72 k-points, spin-polarised) to 31 s (240 k-points, spin-polarised, light settings) on 4 vCPUs (AMD EPYC), summing to 2.6 min.", "r²SCAN single point, 4 runs (16 atoms, spin-polarised, light settings): from 12 s (120 k-points) to 17 s (150 k-points) on 16 vCPUs (AMD EPYC), summing to 59 s.", "r²SCAN relaxation (8 atoms, 240 k-points, 4 steps): 8 s on 16 vCPUs (AMD EPYC).", "r²SCAN single point with band energies (8 atoms, 240 k-points, bands at 204 k-points): 11 s on 16 vCPUs (AMD EPYC).", "Together these used 32 vCPU-minutes."]}}